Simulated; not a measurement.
{"formula": "RhIr5Al6", "space_group": "Cmmm", "property": "Bader charges", "method": {"name": "r²SCAN, with Bader's analysis of the density", "program": "our DFT code", "known_error": "In our tests on over 100 crystals, our DFT code's and VASP's mean charges of an element differed by 0.01 e in the median, and by about 0.3 e at most, in perchlorates, where our DFT code's match a calculation with all the electrons."}, "notes": ["Sites are numbered by element in the order of the structure's list, and are given only where an element's atoms differ by 0.05 e or more.", "A Bader charge is not an oxidation state: in a salt it's usually smaller, and in an alloy it also counts how the atoms share the space.", "Our own script averages the atoms' charges, and gives any maximum of the density on a bond between two like atoms of a non-metal or metalloid to those atoms.", "Electrons between the atoms, as in an electride, count as an atom's unless the density has a maximum there.", "The values leave out spin–orbit coupling."], "structure": {"cell": {"a": 4.23, "b": 12.687, "c": 5.983}, "sites": [["Rh", "2a", 0, 0, 0], ["Ir", "2d", 0, 0, 0.5], ["Ir", "4i", 0, 0.3334, 0], ["Ir", "4j", 0, 0.3332, 0.5], ["Al", "4l", 0, 0.5, 0.2483], ["Al", "8n", 0, 0.166, 0.249]], "relaxed_in": "r²SCAN", "starting_structure": "a calculated one from the Alexandria database"}, "values": {"mean_charges_e": {"Rh": -1.72, "Ir": -2.38, "Al": 2.27}, "charges_of_unlike_sites_e": {"Ir1": -2.45, "Ir2": -2.46, "Ir3": -2.26}, "mean_basin_volumes_Å3": {"Rh": 19.8, "Ir": 23.1, "Al": 4.2}}, "ground_state": {"method": "r²SCAN", "program": "our DFT code", "energy_above_hull_meV_per_atom": 0, "magnetic_order": "none"}, "run_times": {"this_property": ["Our DFT code, r²SCAN single point with Bader charges (12 atoms, 540 k-points): 35 s on 4 vCPUs (AMD EPYC)."]}}